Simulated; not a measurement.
{"formula": "La2YNi2B2N3", "space_group": "I4/mmm", "property": "Bader charges", "method": {"name": "r²SCAN, with Bader's analysis of the density", "program": "our DFT code", "known_error": "In our tests on over 100 crystals, our DFT code's and VASP's mean charges of an element differed by 0.01 e in the median, and by about 0.3 e at most, in perchlorates, where our DFT code's match a calculation with all the electrons."}, "notes": ["Sites are numbered by element in the order of the structure's list, and are given only where an element's atoms differ by 0.05 e or more.", "A Bader charge is not an oxidation state: in a salt it's usually smaller, and in an alloy it also counts how the atoms share the space.", "Our own script averages the atoms' charges, and gives any maximum of the density on a bond between two like atoms of a non-metal or metalloid to those atoms.", "Electrons between the atoms, as in an electride, count as an atom's unless the density has a maximum there."], "structure": {"cell": {"a": 3.662, "c": 19.947}, "sites": [["La", "4e", 0, 0, 0.3737], ["Y", "2a", 0, 0, 0], ["Ni", "4d", 0, 0.5, 0.25], ["B", "4e", 0, 0, 0.193], ["N", "2b", 0, 0, 0.5], ["N", "4e", 0, 0, 0.1201]], "relaxed_in": "r²SCAN", "starting_structure": "a calculated one from the Open Quantum Materials Database"}, "values": {"mean_charges_e": {"La": 1.7, "Y": 1.95, "Ni": -0.14, "B": 0.48, "N": -2.01}, "charges_of_unlike_sites_e": {"N1": -1.92, "N2": -2.06}, "mean_basin_volumes_Å3": {"La": 18.2, "Y": 14.2, "Ni": 12.1, "B": 6.8, "N": 15.2}}, "ground_state": {"method": "r²SCAN", "program": "our DFT code", "energy_above_hull_meV_per_atom": 47, "magnetic_order": "none"}, "run_times": {"this_property": ["Our DFT code, r²SCAN single point with Bader charges (10 atoms, 675 k-points): 27 s on 4 vCPUs (AMD EPYC)."]}}